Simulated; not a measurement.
{"property": "core-level binding energies and their shifts (XPS)", "surface": "fluorinated monoclinic HfO₂(-111), with 18.3 F per nm²", "species": "PH3 (phosphine), adsorbed whole. Its P is bonded to 1 Hf of the surface. Within the slab 1 Hf–F bond opened.", "structure_from": "r²SCAN+rVV10 in our DFT code relaxed it, after a search with a learned potential. It's the lowest structure found in which the adsorbate stays whole, and its reactions, which may lead lower, weren't searched for. In that functional it lies at -0.68 eV from the clean slab and the free adsorbate.", "series": ["Core levels after adsorption of the hydrides of Si, P, S and Cl on fluorinated monoclinic HfO₂(-111), with 18.3 F per nm², changing the element", "Core levels after adsorption of the hydrides of group 15 on fluorinated monoclinic HfO₂(-111), with 18.3 F per nm², changing the element", "Core levels after adsorption of the compounds MH3 on fluorinated monoclinic HfO₂(-111), with 18.3 F per nm², changing the central atom M", "Core levels after adsorption of PH3 on fluorinated crystalline oxides, changing the oxide", "Core levels after adsorption of PH3 on monoclinic HfO₂(-111), changing how the surface is ended"], "slab": "The slab was cut from the bulk crystal, with 3 trilayers, of which the lowest is held. Some of the top layer's O were each exchanged for two F, at places that were sought with the learned potential PET-MAD and ranked in r²SCAN+rVV10. That layer is an oxyfluoride, with about a quarter of the F below the surface. Its back has the same ending, which is held too. Here its cell has 48 F, 36 Hf, 48 O, P and 3 H in all, on 1.31 nm², which makes 0.76 of the added species per nm². The clean face is metastable, as a rearranged form of a slab of 132 atoms lies about 2.0 eV lower in r²SCAN+rVV10.", "definition": "A binding energy is the energy that takes one electron out of that atom's core shell, with the other electrons relaxed and the nuclei held, as in the main line of an X-ray photoelectron spectrum (XPS). It counts from the clean face's vacuum level, with the substrate's own lines held where they are on the clean face, as spectra are aligned in practice. A measured spectrum counts from the sample's Fermi level, and so lies several eV lower, so it's the distances between the lines here, the substrate's included, that compare with one. A shift is this line less the other, so that a positive one is a higher binding energy. Its initial-state part is the change in the depth of the shell's Kohn–Sham level without a hole, and its final-state part is the rest, which is negative where the hole is better screened. Satellites, multiplets and vibrations are left out.", "method": "Plane-wave PAW DFT in VASP 6.6.1, in r²SCAN, HSE06 and PBEsol, all on that one structure, with a cutoff of 450 eV, real-space projectors, Gaussian smearing of 0.05 eV, the Γ point, and the Coulomb kernel cut off across the vacuum. The PAW files are F, Hf_sv_GW, O, P_GW and H. Each energy is the difference of two self-consistent total energies, with and without the hole (ΔSCF). The hole is spherical and has no spin, and the rest of the core is frozen. The runs have no spin. The electron leaves the slab. Our own classical correction turns the thin slab, with a hole in every cell, into a thick solid with one hole. It treats the hole as a charge in a layered dielectric (after Komsa and Pasquarello, Phys. Rev. Lett. 110, 095505, 2013), whose permittivity is the slab's own answer to a field in r²SCAN. With a hole the bands' fillings are held, with few or no empty bands, so VASP's warnings of too few bands and of their order are expected. The energy is minimised until a step gains under 3 meV, or for at most 16 steps (twice, if those still gain over 30), in PBEsol from the ground state's orbitals, and then in each other functional from the last one's. That aims at the state which grows out of the ground state, though where the hole pulls an empty level down, electrons can drift into it. Charges are Bader's, from critic2, and count the hole's own. They're only a rough guide to a shift, since a hole makes its atom's basin swell, and the border between two atoms of one element moves easily. So a species' gain of Bader electrons overstates what the hole draws from the slab, most of all where its atom is bonded to the surface. A bond here is a distance within about 0.4 Å of the sum of two covalent radii.", "scale": "The calculation gives only differences, so each functional is made to match one measured line of each element, which no shift depends on: P 2p3/2 at 137.04 eV in PH3 gas (our estimate from the 136.87 eV of Perry et al., 1974, on a later calibration); Hf 4f7/2 at 14.2 eV from the Fermi level in hafnium (as given by the X-Ray Data Booklet), with HSE06 made to match r²SCAN on HfCl4 gas instead; F 1s at 694.31 eV in HF gas (as given by Beach, 1985); O 1s at 539.9 eV in H2O gas (as given by Ozaki et al., 2016). ", "known_errors": "Our lab check was on OH, water and small molecules on oxides, half of them on TiO₂. r²SCAN missed 14 measured shifts between two lines of one element in one sample by 0.30 eV on average, or 11% of their mean size (HSE06 by 0.31 eV and PBEsol by 0.29 eV), and by 1.1 at most, and had the right sign in 14 of the 14 of 0.2 eV or more. It missed 4 distances between lines of unlike elements by 0.34 eV on average, or 0.16% (HSE06 by 0.26 eV and PBEsol by 0.53 eV), and by 0.5 at most. That met our own marks. It had no case like this one, with such a species on this sort of substrate, so these values' errors may be larger. A transition metal's own line in a compound is less sure: r²SCAN missed 6 measured shifts of Ti, Cr, Fe and Co between gases by 0.45 eV on average, or 18% (HSE06 by 0.30 eV). The scale of Hf is set in a metallic crystal, and carries over to other materials less well. On such scales r²SCAN's binding energies of gases were off from measurements by -0.1 to +0.1 eV for Sn, -1.2 to -0.3 eV for Ti, -1.1 to -0.3 eV for Cr, +0.3 to +0.4 eV for Fe and +0.2 to +0.9 eV for Co (at most 0.3%), and no other element was tested. A distance between such a line and another element's has that error too, and shifts between like compounds should be surer. On the molecules by which we chose the PAW files, r²SCAN's shifts differed on average from those of all-electron PySCF, whose whole core relaxes, by 0.25 eV for P (7%; 6 molecules; 0.10 eV in the final-state part alone), 0.04 eV for Hf (2%; 3 molecules; 0.25 eV in the final-state part alone), 0.03 eV for F (3%; 8 molecules; 0.01 eV in the final-state part alone) and 0.03 eV for O (2%; 8 molecules; 0.05 eV in the final-state part alone). In tests on a few insulators and semiconductors, a line moved by 0.03 eV on average and 0.16 at most with the holes twice as far apart, at the same coverage (21 holes, in PBEsol); by 0.03 eV on average and 0.10 at most with a thicker slab (9 holes, in PBEsol); by 0.01 eV on average and 0.08 at most with a finer k-mesh (15 holes, in PBEsol); by 0.03 eV on average and 0.13 at most with a cutoff of 600 eV and exact projectors (9 holes, in r²SCAN). Between our thin slabs of one compound, the distance of the substrate's own lines from each other varies by up to about 0.4 eV (0.7 in SrTiO₃). No shift of a surface species from a free molecule was checked against measurements, and such a one also has the error of the face's vacuum level. The lines are for this coverage, and include the field of the species in the other cells. In three PBEsol tests outside metals, a quarter of the coverage moved a line by 0.14 to 0.37 eV, or 14 to 27% of the species' change to the vacuum level. A line also depends on its structure: bonds 0.02 Å shorter moved one molecule's Hf 4f by 0.22 eV.", "substrate": {"about": "Its own lines are of a hole on one atom near the clean slab's middle, which is only 5 Å under its outermost atoms, moved by their initial-state shifts to the mean of that element's atoms there.", "binding_energy_eV": {"Hf 4f7/2": {"r²SCAN": 23.8, "HSE06": 23.9, "PBEsol": 23.3}, "O 1s": {"r²SCAN": 537.84, "HSE06": 537.95, "PBEsol": 537.83}}, "standard_deviation_of_those_atoms'_levels_in_r²SCAN_eV": {"Hf": 0.08, "O": 0.21}, "electronic_permittivity_in_the_slab's_middle_in_r²SCAN": 4.4, "change_of_the_vacuum_level_from_the_clean_face's_in_r²SCAN_eV": -0.5}, "lines": [{"line": "P 2p3/2", "atom": "P1", "which_is": "P in PH3, bonded to 3 H, and to Hf of the surface", "atoms_like_it_with_itself": 1, "bond_lengths_ang": {"H": [1.41, 1.41, 1.41], "surface Hf": [2.94]}, "height_over_the_clean_face's_outermost_heavy_atom_ang": 0.7, "binding_energy_eV": {"r²SCAN": 137.48, "HSE06": 137.55, "PBEsol": 137.39}, "shifts": [{"from": "free PH3's P bonded to 3 H", "eV": {"r²SCAN": 0.44, "HSE06": 0.51, "PBEsol": 0.35}, "initial-state_part_in_r²SCAN_eV": 2.0, "final-state_part_in_r²SCAN_eV": -1.56}], "in_r²SCAN": {"bader_charge_without_and_with_the_hole_e": [1.49, 0.33], "species'_gain_of_bader_electrons_with_the_hole": 0.19, "correction_for_the_hole's_images_already_included_eV": 2.69}}, {"line": "Hf 4f7/2", "atom": "Hf2", "which_is": "surface Hf bonded to 3 O and 4 F, and to P of the species", "atoms_like_it_with_itself": 1, "bond_lengths_ang": {"O": [1.96, 2.05, 2.27], "F": [2.04, 2.06, 2.13, 2.38], "species P": [2.94]}, "height_over_the_clean_face's_outermost_heavy_atom_ang": -2.1, "binding_energy_eV": {"r²SCAN": 24.7, "HSE06": 24.81, "PBEsol": 24.17}, "shifts": [{"from": "the substrate's own line", "eV": {"r²SCAN": 0.9, "HSE06": 0.91, "PBEsol": 0.87}, "initial-state_part_in_r²SCAN_eV": 0.76, "final-state_part_in_r²SCAN_eV": 0.14}], "in_r²SCAN": {"bader_charge_without_and_with_the_hole_e": [2.67, 2.79], "correction_for_the_hole's_images_already_included_eV": 2.32}}, {"line": "F 1s", "atom": "F3", "which_is": "surface F bonded to Hf", "atoms_like_it_with_itself": 1, "bond_lengths_ang": {"Hf": [1.91]}, "height_over_the_clean_face's_outermost_heavy_atom_ang": -0.5, "binding_energy_eV": {"r²SCAN": 691.19, "HSE06": 691.19, "PBEsol": 691.09}, "in_r²SCAN": {"bader_charge_without_and_with_the_hole_e": [-0.68, 0.04], "correction_for_the_hole's_images_already_included_eV": 2.39}}, {"line": "Hf 4f7/2", "atom": "Hf4", "which_is": "surface Hf bonded to 4 F and 4 O", "atoms_like_it_with_itself": 1, "bond_lengths_ang": {"F": [1.9, 2.07, 2.2, 2.22], "O": [2.1, 2.14, 2.26, 2.4]}, "height_over_the_clean_face's_outermost_heavy_atom_ang": -2.2, "binding_energy_eV": {"r²SCAN": 24.81, "HSE06": 24.93, "PBEsol": 24.25}, "shifts": [{"from": "the substrate's own line", "eV": {"r²SCAN": 1.01, "HSE06": 1.04, "PBEsol": 0.95}, "initial-state_part_in_r²SCAN_eV": 0.7, "final-state_part_in_r²SCAN_eV": 0.31}], "in_r²SCAN": {"bader_charge_without_and_with_the_hole_e": [2.73, 2.92], "correction_for_the_hole's_images_already_included_eV": 2.28}}], "agreement_of_the_functionals": {"shifts_whose_sign_they_agree_on": 3, "shifts_whose_sign_they_disagree_on": 0, "their_mean_span": "0.10 eV, or 13% of the shifts' mean size"}, "clean_face's_top_atoms'_binding_energies_in_r²SCAN_eV": ["F bonded to Hf, 0.0 Å deep: 690.96", "Hf bonded to 5 F and 3 O, 1.8 Å deep: 24.59", "F bonded to 2 Hf, 0.9 Å deep: 692.22", "F bonded to 3 Hf, 1.4 Å deep: 693.89", "Hf bonded to 5 F and 4 O, 2.1 Å deep: 25.17", "Hf bonded to 3 O and 4 F, 2.2 Å deep: 24.73", "Hf bonded to 3 F and 4 O, 2.7 Å deep: 24.60"], "structure": {"about": "In Å, with z along the outward normal. The atoms with lines are numbered, and the rest of the species and the slab's nearest atoms follow.", "cell_ang": [[11.87, 0.0, 0.0], [-4.945, 11.033, 0.0], [0.0, 0.0, 23.0]], "atoms": ["P1 0.00 0.00 0.00", "Hf2 0.81 -0.22 -2.82", "F3 -3.96 3.30 -1.21", "Hf4 -1.67 2.09 -2.93", "H -1.21 -0.56 0.46", "H 0.90 -0.62 0.89", "H -0.09 1.27 0.60", "F -2.06 1.19 -1.30", "Hf -4.91 3.48 -2.86", "O 0.38 1.68 -2.68", "F 2.32 -0.70 -1.53", "O 0.73 -0.67 -4.82", "F -0.38 -1.82 -2.28", "F -0.94 3.53 -1.63", "F 2.73 0.26 -3.59", "O -1.30 0.10 -3.60", "F -2.87 3.87 -3.38", "F -3.80 1.50 -3.08", "O -2.05 2.07 -5.15", "F 1.87 -2.32 -3.19", "O -0.42 3.88 -3.92", "F -6.11 1.97 -2.14", "O -5.32 5.38 -2.56", "F -2.67 6.05 -1.82", "F -4.16 7.70 -0.69", "F -4.75 0.31 -0.66", "F -3.31 -1.33 -1.82", "Hf 1.18 3.52 -2.48", "F 1.47 3.93 -0.66", "Hf 3.90 -1.59 -2.79", "F 2.90 2.29 -1.84"]}, "run_times": ["the ground state of a slab in VASP, in PBEsol and then r²SCAN and then HSE06, with its answer to a field (136 atoms): 4,108 s on 16 vCPUs (AMD EPYC).", "a core hole of a slab in VASP, in PBEsol and then r²SCAN and then HSE06, 4 runs (136 atoms): 2,130 to 4,876 s each on 16 vCPUs (AMD EPYC)."]}